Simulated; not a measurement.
{"formula": "Gd5Bi3", "space_group": "P6_3/mcm", "property": "Bader charges", "method": {"name": "r²SCAN+rVV10, with Bader's analysis of the density", "program": "our DFT code", "known_error": "In our tests on over 100 crystals, our DFT code's and VASP's mean charges of an element differed by 0.01 e in the median, and by about 0.3 e at most, in perchlorates, where our DFT code's match a calculation with all the electrons."}, "notes": ["Sites are numbered by element in the order of the structure's list, and are given only where an element's atoms differ by 0.05 e or more.", "A range is over the atoms of one site, which the magnetic order or its distortion makes unlike.", "A Bader charge is not an oxidation state: in a salt it's usually smaller, and in an alloy it also counts how the atoms share the space.", "Our own script averages the atoms' charges, and gives any maximum of the density on a bond between two like atoms of a non-metal or metalloid to those atoms.", "Electrons between the atoms, as in an electride, count as an atom's unless the density has a maximum there.", "The values leave out spin–orbit coupling.", "The remaining notes are on the crystal's structure and ground state.", "A non-collinear magnetic order, of which none was calculated, may be lower."], "caution": "The crystal's structure or ground state is in some doubt; see the notes after the results.", "values": {"mean_charges_e": {"Gd": 1.08, "Bi": -1.8}, "charges_of_unlike_sites_e": {"Gd1": 1.05, "Gd2": 1.1, "Bi": {"from": -1.83, "to": -1.78}}, "mean_basin_volumes_Å3": {"Gd": 23.6, "Bi": 39.9}}, "structure": {"cell": {"a": 9.25, "c": 6.41}, "sites": [["Gd", "4d", "1/3", "2/3", 0], ["Gd", "6g", 0.2505, 0, 0.25], ["Bi", "6g", 0.6138, 0, 0.25]], "relaxed_in": "r²SCAN+rVV10", "starting_structure": "a calculated one from the Open Quantum Materials Database"}, "ground_state": {"method": "r²SCAN+rVV10", "program": "our DFT code", "energy_above_hull_meV_per_atom": 0, "magnetic_order": "antiferromagnetic"}, "notes_on_the_results": {"notes": ["The remaining notes are on the crystal's structure and ground state.", "In its magnetic order, a distortion strains the crystal by up to 0.4% and shifts atoms by up to 0.09 Å, which is averaged out in the structure that is given.", "r²SCAN+rVV10 can choose the wrong magnetic order in a metal."]}, "run_times": {"this_property": ["Our DFT code, r²SCAN+rVV10 single point with Bader charges (32 atoms, 144 k-points, spin-polarised): 44 min on 16 vCPUs (AMD EPYC)."]}}